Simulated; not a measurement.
{"formula": "Mo2GaC", "space_group": "P6_3/mmc", "property": "electric field gradients and quadrupole couplings", "method": {"name": "r²SCAN", "program": "dft", "known_error": "In our tests on 74 crystals, 83 quadrupole couplings of various elements lay typically 10% from the measured ones, and within 25% four times in five, though small ones can be far off."}, "notes": ["The gradients are for atoms at rest. Vzz is the tensor's principal value of largest size. A coupling is the size of eQVzz/h, for the isotope's tabulated quadrupole moment Q (Stone, IAEA, INDC(NDS)-0833, 2021)."], "caution": "Some of these results are doubtful; see the notes after them.", "values": {"sites": {"Mo": {"Vzz_1e21_V_per_m2": 1.48, "asymmetry": 0.0, "isotope": "95Mo", "quadrupole_coupling_size_MHz": 0.785, "highest_NQR_line_MHz": 0.236}, "Ga": {"Vzz_1e21_V_per_m2": -12.3, "asymmetry": 0.0, "Vzz_axis": "along c", "isotope": "69Ga", "quadrupole_coupling_size_MHz": 50.8, "highest_NQR_line_MHz": 25.4}, "C": {"Vzz_1e21_V_per_m2": 0.11, "asymmetry": 0.0}}}, "structure": {"cell": {"a": 3.056, "c": 13.089}, "sites": [["Mo", "4f", "1/3", "2/3", 0.5889], ["Ga", "2c", "1/3", "2/3", 0.25], ["C", "2a", 0, 0, 0]], "relaxed_in": "r²SCAN", "starting_structure": "a calculated one from the Materials Project"}, "ground_state": {"method": "r²SCAN", "program": "dft", "energy_above_hull_meV_per_atom": 46, "magnetic_order": "none"}, "notes_on_the_results": {"notes": ["By Löwdin's projections, Ga's p orbital along the axis of Vzz holds 0.94 electrons, and the two across it 0.63 each on average. These counts move charge from anions to cations, so they compare only between sites with like neighbours, and to about 0.03 electron. They can explain a change of tens of percent in a gradient, but no smaller one.", "At Mo and C, a coarser mesh of k-points may change the gradient by up to a quarter, or by 0.04 × 10²¹ V/m² where it is small."]}, "run_times": {"this_property": ["r²SCAN single point with electric field gradients (8 atoms, 5,103 k-points): 13 s on 16 vCPUs (Intel Xeon).", "r²SCAN single point with electric field gradients (8 atoms, 2,205 k-points): 13 s on 4 vCPUs (Intel Xeon).", "r²SCAN single point (8 atoms, 1,024 k-points): 9 s on 4 vCPUs (AMD EPYC).", "Together these used 4.9 vCPU-minutes."]}}